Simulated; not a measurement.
{"property": "core-level binding energies and their shifts (XPS)", "surface": "bare Al(111)", "species": "SiH2Cl2 (dichlorosilane), adsorbed whole. 2 of its Cl are each bonded to 1 Al of the surface; its Si is bonded to 1 Al of the surface.", "structure_from": "r²SCAN+rVV10 in our DFT code relaxed it, after a search with a learned potential. It's the lowest structure found in which the adsorbate stays whole, but the search also met a lower product of a reaction. In that functional it lies at -0.71 eV from the clean slab and the free adsorbate.", "series": ["Core levels after adsorption of the chlorosilanes on bare Al(111), changing the number of Cl", "Core levels after adsorption of SiH2Cl2 on the close-packed faces of bare metals, changing the metal"], "slab": "The slab was cut from the bulk crystal, with 4 atomic layers. The lowest 2 are held at the bulk's places. Here its cell has 64 Al, Si, 2 H and 2 Cl in all, on 1.10 nm², which makes 0.91 of the added species per nm².", "definition": "A binding energy is the energy that takes one electron out of that atom's core shell, with the other electrons relaxed and the nuclei held, as in the main line of an X-ray photoelectron spectrum (XPS). It counts from the Fermi level. For a shift from a gas, the clean face's work function is added. A shift is this line less the other, so that a positive one is a higher binding energy. Its initial-state part is the change in the depth of the shell's Kohn–Sham level without a hole, and its final-state part is the rest, which is negative where the hole is better screened. Satellites, multiplets and vibrations are left out.", "method": "Plane-wave PAW DFT in VASP 6.6.1, in r²SCAN, RPBE and PBEsol, all on that one structure, with a cutoff of 450 eV, real-space projectors, Gaussian smearing of 0.15 eV, a Γ-centred 3×3 mesh, and the Coulomb kernel cut off across the vacuum. The PAW files are Al_GW, Si_GW, H and Cl_GW. Each energy is the difference of two self-consistent total energies, with and without the hole (ΔSCF). The hole is spherical and has no spin, and the rest of the core is frozen. The runs have no spin. The electron goes to the Fermi level. Our own classical correction, for a charge and its mirror image with the calculated dipole, takes out the repulsion of the hole's periodic images. Charges are Bader's, from critic2, and count the hole's own. They're only a rough guide to a shift, since a hole makes its atom's basin swell, and the border between two atoms of one element moves easily. So a species' gain of Bader electrons overstates what the hole draws from the slab, most of all where its atom is bonded to the surface. A bond here is a distance within about 0.4 Å of the sum of two covalent radii.", "scale": "The calculation gives only differences, so each functional is made to match one measured line of each element, which no shift depends on: Si 2p3/2 at 107.1 eV in SiH4 gas (our estimate from the 107.3 eV that Ozaki et al., 2016 give for Si 2p, which we take for the doublet's centre); Cl 2p3/2 at 207.39 eV in HCl gas (as given by Beach, 1985); Al 2p3/2 at 72.7 eV from the Fermi level in aluminium (as given by Preobrajenski et al., 2021).", "known_errors": "Our lab check was on faces of metals, clean and with atoms or small molecules. r²SCAN missed 19 measured shifts of the substrate's own top atoms by 0.07 eV on average, or 20% of their mean size (RPBE by 0.06 eV and PBEsol by 0.06 eV), and by 0.1 at most, and had the right sign in 15 of the 15 of 0.2 eV or more. It missed 34 binding energies by 0.20 eV on average, or 0.05% (RPBE by 0.26 eV and PBEsol by 0.27 eV), and by 0.7 at most. In a change of those from one species or surface to another it missed by 0.29 eV, or 23% of the changes' mean size. That met our own marks. It had no case like this one, with such a species on this sort of substrate, so these values' errors may be larger. On the molecules by which we chose the PAW files, r²SCAN's shifts differed on average from those of all-electron PySCF, whose whole core relaxes, by 0.18 eV for Si (7%; 6 molecules; 0.11 eV in the final-state part alone), 0.09 eV for Cl (3%; 7 molecules; 0.03 eV in the final-state part alone) and 0.15 eV for Al (6%; 6 molecules; 0.09 eV in the final-state part alone). In tests on Al, Cu or Ru, a line moved by 0.02 eV on average and 0.07 at most with the holes twice as far apart, at the same coverage (6 holes, in PBEsol); by 0.01 eV on average and 0.02 at most with a finer k-mesh (6 holes, in PBEsol); by 0.04 eV on average and 0.14 at most with a cutoff of 600 eV and exact projectors (6 holes, in r²SCAN). At the top of a tall species the holes' distance moved one by 0.11 eV. No thicker slab of a metal was tested. No shift of a surface species from a free molecule was checked against measurements, and such a one also has the error of the face's vacuum level. The lines are for this coverage, and include the field of the species in the other cells. In three PBEsol tests outside metals, a quarter of the coverage moved a line by 0.14 to 0.37 eV, or 14 to 27% of the species' change to the vacuum level. A line also depends on its structure: bonds 0.02 Å shorter moved one molecule's Hf 4f by 0.22 eV.", "doubts_on_the_structure": ["It counts as whole, but has 2 Si–Cl bonds stretched by over 18%, and so has gone part of the way to a reaction."], "substrate": {"about": "Its own lines are of a hole in a supercell of 64 atoms of the bulk crystal, at the slab's calculated lattice. The scales' crystals have lattices of their own, so even a pure metal's line can differ a little from the one that sets its scale.", "binding_energy_eV": {"Al 2p3/2": {"r²SCAN": 72.65, "RPBE": 72.64, "PBEsol": 72.64}}, "clean_face's_work_function_eV": {"r²SCAN": 4.07, "RPBE": 3.97, "PBEsol": 4.1}, "work_function_with_the_species_in_r²SCAN_eV": 4.48}, "lines": [{"line": "Si 2p3/2", "atom": "Si1", "which_is": "Si in SiH2Cl2, bonded to 2 H and 2 Cl, and to Al of the surface", "atoms_like_it_with_itself": 1, "bond_lengths_ang": {"H": [1.49, 1.49], "Cl": [2.45, 2.45], "surface Al": [2.52]}, "height_over_the_clean_face's_outermost_heavy_atom_ang": 2.5, "binding_energy_eV": {"r²SCAN": 100.32, "RPBE": 100.33, "PBEsol": 100.37}, "shifts": [{"from": "free SiH2Cl2's Si bonded to 2 H and 2 Cl", "eV": {"r²SCAN": -4.46, "RPBE": -4.39, "PBEsol": -4.27}, "initial-state_part_in_r²SCAN_eV": -1.36, "final-state_part_in_r²SCAN_eV": -3.1}], "in_r²SCAN": {"bader_charge_without_and_with_the_hole_e": [1.32, 0.8], "species'_gain_of_bader_electrons_with_the_hole": 0.6, "correction_for_the_hole's_images_already_included_eV": -0.02}}, {"line": "Cl 2p3/2", "atom": "Cl2", "which_is": "Cl in SiH2Cl2, bonded to Si, and to Al of the surface", "atoms_like_it_with_itself": 2, "bond_lengths_ang": {"Si": [2.45], "surface Al": [2.34]}, "height_over_the_clean_face's_outermost_heavy_atom_ang": 2.6, "binding_energy_eV": {"r²SCAN": 198.85, "RPBE": 198.85, "PBEsol": 198.91}, "shifts": [{"from": "free SiH2Cl2's Cl bonded to Si", "eV": {"r²SCAN": -3.54, "RPBE": -3.57, "PBEsol": -3.45}, "initial-state_part_in_r²SCAN_eV": -0.54, "final-state_part_in_r²SCAN_eV": -3.0}], "in_r²SCAN": {"bader_charge_without_and_with_the_hole_e": [-0.81, -0.13], "species'_gain_of_bader_electrons_with_the_hole": 0.42, "correction_for_the_hole's_images_already_included_eV": -0.02}}, {"line": "Al 2p3/2", "atom": "Al3", "which_is": "surface Al bonded to 9 Al, and to Cl of the species", "atoms_like_it_with_itself": 2, "bond_lengths_ang": {"Al": "2.80 to 2.99", "species Cl": [2.34]}, "height_over_the_clean_face's_outermost_heavy_atom_ang": 0.2, "binding_energy_eV": {"r²SCAN": 73.06, "RPBE": 73.07, "PBEsol": 73.06}, "shifts": [{"from": "the substrate's own line", "eV": {"r²SCAN": 0.41, "RPBE": 0.43, "PBEsol": 0.42}, "initial-state_part_in_r²SCAN_eV": 0.39, "final-state_part_in_r²SCAN_eV": 0.02}], "in_r²SCAN": {"bader_charge_without_and_with_the_hole_e": [0.55, -0.7], "correction_for_the_hole's_images_already_included_eV": 0.0}}, {"line": "Al 2p3/2", "atom": "Al4", "which_is": "surface Al bonded to 9 Al, and to Si of the species", "atoms_like_it_with_itself": 1, "bond_lengths_ang": {"Al": "2.81 to 2.96", "species Si": [2.52]}, "height_over_the_clean_face's_outermost_heavy_atom_ang": 0.2, "binding_energy_eV": {"r²SCAN": 72.58, "RPBE": 72.63, "PBEsol": 72.64}, "shifts": [{"from": "the substrate's own line", "eV": {"r²SCAN": -0.07, "RPBE": -0.02, "PBEsol": -0.01}, "initial-state_part_in_r²SCAN_eV": -0.07, "final-state_part_in_r²SCAN_eV": 0.0}], "in_r²SCAN": {"bader_charge_without_and_with_the_hole_e": [0.54, -1.01], "correction_for_the_hole's_images_already_included_eV": 0.0}}], "agreement_of_the_functionals": {"shifts_whose_sign_they_agree_on": 3, "shifts_whose_sign_they_disagree_on": 0, "other_shifts_within_0.1_eV_of_zero_in_one_or_more": 1, "their_mean_span": "0.10 eV, or 5% of the shifts' mean size"}, "clean_face's_top_atoms'_binding_energies_in_r²SCAN_eV": ["Al bonded to 9 Al, 0.0 Å deep: 72.58", "Al bonded to 12 Al, 2.3 Å deep: 72.63"], "structure": {"about": "In Å, with z along the outward normal. The atoms with lines are numbered, and the rest of the species and the slab's nearest atoms follow.", "cell_ang": [[11.281, 0.0, 0.0], [-5.641, 9.77, 0.0], [0.0, 0.0, 21.0]], "atoms": ["Si1 0.00 0.00 0.00", "Cl2 -0.21 2.45 0.03", "Al3 -0.44 2.49 -2.29", "Al4 0.99 0.01 -2.32", "H 0.76 0.00 1.28", "H -1.46 0.00 0.26", "Cl -0.18 -2.44 0.03", "Al -0.45 -2.51 -2.29", "Al -1.84 4.90 -2.54", "Al 2.40 2.43 -2.55", "Al 0.98 4.91 -2.57", "Al 3.80 -0.01 -2.48", "Al -3.26 2.43 -2.52", "Al 2.41 -2.45 -2.52", "Al -1.89 0.00 -2.57", "Al -0.40 0.82 -4.76", "Al 0.95 -1.62 -4.77", "Al 2.39 0.78 -4.81", "Al -1.83 3.23 -4.82", "Al 0.96 3.24 -4.83"]}, "run_times": ["the ground state of a slab in VASP, in PBEsol and then RPBE and then r²SCAN (69 atoms): 412 s on 16 vCPUs (Intel Xeon).", "a core hole of a slab in VASP, in PBEsol and then RPBE and then r²SCAN, 4 runs (69 atoms): 349 to 523 s each on 16 vCPUs (AMD EPYC)."]}